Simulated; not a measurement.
{"molecule": "PH(NEt2)2", "what": "The cross section and rate for the ionisation of bis(diethylamino)phosphine by electrons, with its polarisability, in the gas", "formula": "C8H21N2P", "ligands": {"NEt2": "diethylamido"}, "about": "Each species is calculated as one molecule in vacuum, in its lowest form found. Molecules are chosen to fill series, and some have never been made.", "series": ["The ions of MH(NEt2)2, in the gas", "The ions of PHX2, in the gas", "The ions of PH₃₋ₙ(NEt2)ₙ, in the gas"], "method": {"structure": "The lowest form found of the neutral, a singlet, from starts that the learned potential OrbMol-v2 proposed. It was relaxed in ωB97X-D3(BJ), in PySCF.", "cross_section": "The binary-encounter-Bethe (BEB) model of Kim and Rudd (Phys. Rev. A 50, 3954), a formula with no fitted constant, on the binding and kinetic energies of Hartree–Fock orbitals from PySCF 2.15.1. Those are in def2-TZVP. The level with the largest share (70%) of the orbital that ωB97X-D3(BJ)'s ion lacks is moved to ωB97M-V's vertical ionisation energy, as is any that lies above that, and the others keep Hartree–Fock's energies, which are often too deep. The rates depend strongly on those levels, so they're rougher than the peak. It's the total over all the ions that a collision gives, but leaves out excitation followed by autoionisation. Orbitals of like energies are listed together. Atoms beyond Ne have that basis uncontracted, and SBKJC core potentials, after Huo and Kim (Chem. Phys. Lett. 319, 576). Ionisation from those cores is left out.", "on_G₀W₀'s_levels": "The same sum, on ωB97X-D3(BJ)'s orbitals in that basis, with their binding energies from PySCF's G₀W₀ (density-fitted, by analytic continuation), and with no level moved. Each estimates a band of the photoelectron spectrum, without spin–orbit coupling, though beyond about 20 eV a real band often breaks up into satellites. Levels that DFT puts deeper than 40 eV only keep DFT's energies, and are marked so. A level's make-up is Löwdin's, in the free atoms' orbitals.", "dipole_and_polarisability": "ωB97M-V without its VV10 term, in PySCF, with all electrons in x2c-TZVPPall and diffuse functions. The polarisability is the electronic part alone, from the dipole in small static fields."}, "checks_against_measurements": ["On 13 measured peak cross sections of main-group molecules (etchants, CO2 and halides of Si, Ga, Ge and Sn), BEB on Hartree–Fock's levels is off by a mean of 1.54 Å² (20.6%), and it misses the limits that were set beforehand (20% in values, 50% in their differences, and 85% of those with the right sign). Its mean signed error is -9.8%, and its largest is 3.71 Å². Its differences between related molecules are 38% off, and 10 of the 11 that are clearly not zero have the right sign. On those 13, BEB on G₀W₀'s levels is off by 22.7%, and misses the limits too. On 7 more (alcohols, oxides of nitrogen and C2H2), which are too few to judge, the two are off by 12.5% and 20.6%, or 16.1% and 19.5% with a rough value for SiMe4.", "The rates, and the cross sections away from the peak, aren't checked.", "On 240 measured photoelectron bands up to 20 eV, of 50 small closed-shell molecules with no metal (matched in order), G₀W₀ is off by a mean of 0.24 eV (1.6%) and at most 1.0 eV, which passes the limit of 3% that was set beforehand. On 58 measured first bands of closed shells, many with heavy atoms, G₀W₀ is off by a mean of 0.15 eV (1.3%) and at most 0.5 eV, which passes the limit of 3% that was set beforehand. Radicals' aren't checked.", "On 16 measured polarisabilities (of hydrides, halides, three metallocenes and OsO4), ωB97M-V is off by a mean of 0.31 Å³ (3.6%), which passes the limit of 6% that was set beforehand, as do its trends. It had no case like this one, so this counts as unchecked."], "vertical_ionisation_energy_eV": {"ωB97M-V": 7.86, "PBE0-D3(BJ)": 7.51, "r²SCAN-D4": 7.3, "B2GP-PLYP-D3(BJ)": 7.81}, "Hartree–Fock_orbitals_[binding_eV,kinetic_eV,electrons]": [[9.1, 34.3, 2, "moved to the ionisation energy"], [9.3, 38.9, 2], [10.3, 38.0, 2], [12.6, 32.7, 2], [13.0, 31.5, 4], [13.2, 32.8, 2], [13.6, 30.2, 2], [13.8, 31.8, 4], [14.2, 29.4, 4], [14.4, 29.6, 2], [15.1, 27.7, 2], [15.4, 33.1, 2], [15.5, 27.7, 2], [15.8, 30.2, 4], [16.0, 28.8, 2], [16.8, 23.6, 2], [17.6, 27.7, 4], [18.1, 28.0, 2], [20.0, 31.0, 2], [21.3, 36.8, 2], [23.0, 30.1, 2], [23.4, 34.7, 4], [26.3, 38.4, 2], [26.9, 34.2, 2], [27.8, 36.4, 4], [32.6, 46.2, 2], [33.3, 42.8, 2], [305.7, 435.9, 16], [422.8, 601.8, 4]], "BEB_cross_section_Å²": {"8 eV": 0.0308, "10 eV": 0.588, "12 eV": 1.5, "15 eV": 3.67, "20 eV": 9.79, "30 eV": 19.3, "50 eV": 27.4, "70 eV": 29.1, "100 eV": 28.4, "200 eV": 22.5, "500 eV": 13.2, "1000 eV": 7.96}, "its_peak": {"eV": 75, "Å²": 29.2}, "BEB_rate_coefficient_for_Maxwellian_electrons_m³_per_s": {"kT = 2 eV": {"value": 8.7e-16, "with_the_methods'_highest_and_lowest_ionisation_energies": [8.7e-16, 1.1e-15]}, "kT = 3 eV": {"value": 6e-15, "with_the_methods'_highest_and_lowest_ionisation_energies": [6e-15, 6.8e-15]}, "kT = 5 eV": {"value": 3.7e-14, "with_the_methods'_highest_and_lowest_ionisation_energies": [3.7e-14, 3.9e-14]}, "kT = 10 eV": {"value": 1.9e-13, "with_the_methods'_highest_and_lowest_ionisation_energies": [1.9e-13, 2e-13]}}, "on_G₀W₀'s_levels": {"G₀W₀_levels_[binding_eV,kinetic_eV,electrons,make-up]": [[8.1, 46.3, 2, "72% N 2p"], [8.6, 34.1, 2, "36% P 3p, 31% N 2p"], [9.3, 34.2, 2, "39% N 2p, 26% P 3p"], [11.8, 33.3, 2, "46% C 2p, 41% H 1s"], [12.2, 31.9, 4, "47% C 2p, 41% H 1s"], [12.4, 33.1, 2, "46% C 2p, 39% H 1s"], [12.8, 32.0, 4, "57% C 2p, 32% H 1s"], [13.1, 30.8, 4, "55% C 2p, 32% H 1s"], [13.4, 30.3, 4, "57% C 2p, 32% H 1s"], [14.1, 28.5, 2, "55% C 2p, 33% H 1s"], [14.1, 33.7, 2, "61% C 2p"], [14.5, 29.9, 6, "60% C 2p, 24% H 1s"], [14.8, 29.3, 2, "55% C 2p, 23% H 1s"], [15.6, 24.1, 2, "56% C 2p, 30% H 1s"], [16.1, 28.1, 4, "52% C 2p, 20% H 1s"], [16.6, 28.4, 2, "49% C 2p, 22% N 2p"], [18.1, 32.7, 2, "37% C 2p, 31% H 1s"], [19.1, 37.8, 2, "30% H 1s, 25% C 2s"], [20.4, 31.5, 2, "24% H 1s, 24% C 2s"], [20.9, 35.2, 4, "34% C 2s, 30% H 1s"], [23.0, 39.6, 2, "42% C 2s, 26% H 1s"], [23.4, 34.1, 2, "40% C 2s, 23% H 1s"], [24.3, 37.4, 4, "57% C 2s, 26% H 1s"], [27.8, 44.9, 4, "42% N 2s, 26% C 2s"], [279.7, 435.5, 16, "99% C 1s", "DFT's"], [391.7, 601.4, 4, "100% N 1s", "DFT's"]], "BEB_cross_section_Å²": {"10 eV": 0.712, "12 eV": 1.74, "15 eV": 4.94, "20 eV": 12.3, "30 eV": 22.9, "50 eV": 31.4, "70 eV": 33.0, "100 eV": 31.9, "200 eV": 25.0, "500 eV": 14.5, "1000 eV": 8.73}, "its_peak": {"eV": 72, "Å²": 33.0}, "BEB_rate_coefficient_for_Maxwellian_electrons_m³_per_s": {"kT = 2 eV": 1.1e-15, "kT = 3 eV": 7.5e-15, "kT = 5 eV": 4.6e-14, "kT = 10 eV": 2.3e-13}, "agreement": "Its first level, at 8.06 eV, is 3% above ωB97M-V's vertical ionisation energy. Its peak is 13% above that on Hartree–Fock's levels, and its rate at kT = 3 eV is 25% above theirs."}, "in_ωB97M-V": {"dipole_moment_D": 1.78, "mean_polarisability_Å³": 21.3}, "atoms_in_ωB97X-D3(BJ)_Å": "P 0.000 0.000 0.000; H 0.545 1.286 0.245; C 2.896 -2.468 -0.921; C 1.451 -2.002 -1.080; N 1.287 -0.557 -0.952; C 1.968 0.267 -1.943; C 1.479 0.071 -3.379; H 2.944 -3.568 -0.933; H 3.542 -2.103 -1.736; H 3.315 -2.111 0.033; H 0.830 -2.465 -0.298; H 1.053 -2.367 -2.047; H 1.839 1.319 -1.645; H 3.055 0.073 -1.898; H 1.691 -0.946 -3.743; H 1.983 0.776 -4.059; H 0.394 0.235 -3.451; C -2.223 -1.233 -2.405; C -2.403 -0.357 -1.164; N -1.303 0.570 -0.922; C -1.286 1.774 -1.744; C -2.275 2.835 -1.263; H -3.091 -1.897 -2.547; H -1.323 -1.861 -2.309; H -2.114 -0.626 -3.318; H -3.345 0.213 -1.243; H -2.502 -0.999 -0.274; H -0.270 2.194 -1.725; H -1.491 1.525 -2.802; H -3.309 2.456 -1.272; H -2.037 3.142 -0.233; H -2.240 3.725 -1.912", "run_times": ["ωB97X-D3(BJ) relaxations of a neutral species, with its vibrations, and its single points in four functionals and with spin–orbit coupling, and its ions at that structure, its Hartree–Fock orbitals and its dipole in small fields, in PySCF (32 atoms): 1,545 s on 16 vCPUs (AMD EPYC).", "ωB97X-D3(BJ) single points of a neutral and its cation, with the neutral's Hartree–Fock orbitals and G0W0 levels, in PySCF (32 atoms): 681 s on 16 vCPUs (AMD EPYC)."]}